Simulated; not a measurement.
{"reaction": "[Cu(NEtMe)]2 → 2 Cu(NEtMe)", "what": "Splitting the dimer of (ethylmethylamido)copper, in the gas", "ligands": {"NEtMe": "ethylmethylamido"}, "about": "Each species is calculated as one uncharged molecule in vacuum, in its lowest form found, whatever its form in a real solid, liquid or vapour. Molecules are chosen to fill series, and some have never been made.", "series": ["Splitting the dimer of M(NEtMe), in the gas", "Splitting the dimer of CuZ, in the gas"], "method": {"program": "The DFT code, in Gaussian basis sets, with all electrons and scalar relativity (X2C).", "structures": "Shapes, conformers and spins were searched with the learned potential OrbMol-v2. The lowest few of each spin were then relaxed in PBE0-D3(BJ), which also gave the harmonic vibrations. That used x2c-TZVPPall on C and H, and the energies' basis on other atoms.", "energies": "Single points on those structures, each with a search for lower electronic states, in x2c-TZVPPall (quadruple zeta from K on) with added diffuse functions, and with no counterpoise correction. Open shells are unrestricted, and so is a singlet where that lowers it. Each species has the spin that is lowest in ωB97M-V, which is the main method. ωB97M(2) is a double hybrid. Its second-order term can fail badly for a partly filled d shell, above all in the first row.", "CCSD(T)": "On restricted Hartree–Fock orbitals, in x2c-TZVPPall, plus MP2's change on going to x2c-QZVPPall with added diffuse functions. Hf to Hg instead have cc-pwCVTZ-PP and cc-pwCVQZ-PP, with core potentials. The valence is correlated, with any shells just under it, and the rest is frozen. It isn't extrapolated to a complete basis.", "thermal_terms": "An ideal gas at 1 bar, of rigid rotors with PBE0-D3(BJ)'s unscaled harmonic vibrations. The entropy of modes under about 100 cm⁻¹ is damped by Grimme's formula. Only one conformer counts, so entropies and free energies of floppy molecules are rough. All the methods share these terms, and the spin–orbit shift.", "charges_and_bond_orders": "Intrinsic charges and spin populations come from the DFT code's own form of intrinsic atomic orbitals, and bond orders are Wiberg–Mayer indices in similar orbitals.", "spin_orbit_coupling": "Only degenerate radicals' first-order lowering is counted, from their PBE0 orbitals, or for a free atom from the DFT code's built-in PBE atom."}, "check_against_measurements": "This reaction counts as unchecked, as the check had too few cases like it. On 20 measured enthalpies of splitting dimers (halides of Li, Na, K, Al, Ga, In, Sn and Fe, and Al2Me6), ωB97M-V is off by a mean of 5 kJ/mol (3.1%), and passes the marks that were set beforehand.", "check_of_the_search": "Of 139 random reactions that were searched again, with 2.5 times the effort and other random starts, 0 of 263 species and 2 of 32 saddles came out over 4 kJ/mol lower. The largest fall in a barrier was 41 kJ/mol (13%). The reaction enthalpies moved by a mean of 0.1 kJ/mol (0.04%). That leaves out 1 whose repeat hadn't ended.", "products_less_reactants": {"enthalpy_at_298_K_kJ_per_mol": {"ωB97M-V": 251.6, "PBE0-D3(BJ)": 245.2, "r²SCAN-D4": 251.5, "ωB97M(2)": 276.2, "CCSD(T)": 275.7}, "agreement": "The 5 values agree on its sign. They span 31 kJ/mol, or 12% of ωB97M-V's.", "its_parts_kJ_per_mol": {"ωB97M-V electronic energy": 258.9, "spin–orbit shift": 0.0, "PBE0-D3(BJ) zero-point energy": -7.2, "heating to 298 K": -0.2}, "PBE0-D3(BJ)_entropy_at_298_K_J_per_mol_K": 211, "ωB97M-V_Gibbs_energy_at_1_bar_kJ_per_mol": {"298 K": 189, "500 K": 145, "700 K": 101}, "D3(BJ)_dispersion's_part_of_PBE0's_value_kJ_per_mol": 24.0}, "ceilings_on_the_rate": {"method": "A rough ceiling, as no path was searched: the equilibrium constant, times the rate at which the two products would rejoin if every collision of hard spheres 5 Å across did so, and at most kT/h. A barrier to rejoining, a change of spin or the need to line up makes the real rate lower, perhaps by powers of ten. It's the forward rate alone, in the high-pressure limit, so a small molecule at a reactor's pressure can be far slower, and a surface far faster. The rates aren't checked against measurements, and an error of 10 kJ/mol changes one 8-fold at 300 °C. The methods share their entropies, whose error can be tenfold too, and isn't in the spread.", "200 °C": {"log10_of_the_rate_per_s": {"ωB97M-V": -7.2, "PBE0-D3(BJ)": -6.5, "r²SCAN-D4": -7.2, "ωB97M(2)": -9.9, "CCSD(T)": -9.9}, "spread_across_methods_in_powers_of_ten": 3.4, "in_ωB97M-V": {"set_by": "the products' parting", "ΔH_kJ_per_mol": 249, "log10_of_the_prefactor_of_exp(−ΔH/RT)_per_s": 20.3}}, "300 °C": {"log10_of_the_rate_per_s": {"ωB97M-V": -2.4, "PBE0-D3(BJ)": -1.8, "r²SCAN-D4": -2.4, "ωB97M(2)": -4.6, "CCSD(T)": -4.6}, "spread_across_methods_in_powers_of_ten": 2.8, "in_ωB97M-V": {"set_by": "the products' parting", "ΔH_kJ_per_mol": 247, "log10_of_the_prefactor_of_exp(−ΔH/RT)_per_s": 20.2}}, "400 °C": {"log10_of_the_rate_per_s": {"ωB97M-V": 1.0, "PBE0-D3(BJ)": 1.5, "r²SCAN-D4": 1.0, "ωB97M(2)": -0.9, "CCSD(T)": -0.9}, "spread_across_methods_in_powers_of_ten": 2.4, "in_ωB97M-V": {"set_by": "the products' parting", "ΔH_kJ_per_mol": 246, "log10_of_the_prefactor_of_exp(−ΔH/RT)_per_s": 20.1}}}, "species": [{"species": "[Cu(NEtMe)]2", "name": "(ethylmethylamido)copper dimer", "formula": "C6H16Cu2N2", "spin": "singlet", "spins_tried": ["singlet", "quintet"], "starts_relaxed": {"by the learned potential": 70, "by DFT, until clearly higher": 5}, "in_PBE0-D3(BJ)": {"bonds_to_the_centre": [{"ligand": "NEtMe", "count": 2, "binds": "bridging", "distances_Å": {"Cu–N": [1.995, 1.996]}, "sum_of_those_bonds'_orders": 0.77, "ligand's_intrinsic_charge_e": -0.53}], "angles_degrees": {"N–Cu–N": [111]}, "distance_between_the_centres_Å": 2.271, "bond_order_between_the_centres": 0.05, "centre's_charge_e": {"intrinsic": 0.53, "Bader": 0.48}, "dipole_moment_D": 0.0, "highest_filled_level_eV": -5.05, "orbital_gap_eV": 3.8, "zero_point_energy_kJ_per_mol": 579.1, "entropy_at_298_K_J_per_mol_K": 490, "strongest_harmonic_infrared_bands_[cm⁻¹,km/mol]": [[1058, 70], [2952, 210], [2965, 403], [3090, 95], [3119, 84]], "atoms_Å": "Cu 0.000 0.000 0.000; C 1.540 -1.061 -2.608; C 0.169 -1.682 -2.458; N -0.314 -1.641 -1.092; C -1.631 -2.245 -1.016; H 2.274 -1.583 -1.985; H 1.883 -1.107 -3.643; H 1.527 -0.010 -2.302; H 0.202 -2.724 -2.813; H -0.539 -1.160 -3.121; H -2.008 -2.217 0.009; H -2.357 -1.719 -1.654; H -1.619 -3.295 -1.340; Cu 0.954 -2.022 0.400; C -0.584 -0.957 3.012; C 0.788 -0.340 2.859; N 1.268 -0.381 1.493; C 2.585 0.223 1.413; H -1.318 -0.431 2.393; H -0.923 -0.912 4.048; H -0.574 -2.007 2.704; H 0.759 0.703 3.215; H 1.497 -0.863 3.521; H 2.959 0.197 0.387; H 3.313 -0.302 2.048; H 2.573 1.274 1.738"}}, {"species": "Cu(NEtMe)", "name": "(ethylmethylamido)copper", "formula": "C3H8CuN", "spin": "singlet", "spins_tried": ["singlet", "triplet"], "starts_relaxed": {"by the learned potential": 30, "by DFT, until clearly higher": 3}, "in_PBE0-D3(BJ)": {"bonds_to_the_centre": [{"ligand": "NEtMe", "count": 1, "distances_Å": {"Cu–N": 1.815}, "bond_order": 0.77, "relaxed_force_constant_N_per_m": 243, "ligand's_intrinsic_charge_e": -0.46}], "centre's_charge_e": {"intrinsic": 0.46, "Bader": 0.42}, "dipole_moment_D": 2.21, "highest_filled_level_eV": -5.17, "orbital_gap_eV": 3.01, "zero_point_energy_kJ_per_mol": 286.0, "entropy_at_298_K_J_per_mol_K": 350, "strongest_harmonic_infrared_bands_[cm⁻¹,km/mol]": [[2917, 115], [2937, 126], [2952, 81], [2981, 60], [3098, 64]], "atoms_Å": "Cu 0.000 0.000 0.000; C -2.556 -1.690 -0.169; C -2.220 -0.892 -1.410; N -1.397 0.257 -1.131; C -1.125 1.008 -2.333; H -1.653 -2.131 0.269; H -3.019 -1.049 0.584; H -3.244 -2.506 -0.400; H -3.160 -0.525 -1.856; H -1.777 -1.561 -2.170; H -0.521 1.890 -2.114; H -2.074 1.362 -2.766; H -0.614 0.434 -3.124"}}], "notes_on_the_results": {"remarks": ["The dimer is bridged by 2 NEtMe."]}, "run_times": ["search over shapes, conformers and spins, with the learned potential OrbMol-v2, 2 runs (13 to 26 atoms): 33 to 411 s each on 4 vCPUs (AMD EPYC).", "PBE0-D3(BJ) relaxations and vibrations, in the DFT code (26 atoms): 513 s on 32 vCPUs (AMD EPYC).", "single points in four functionals, with PBE0's charges and bond orders, in the DFT code (26 atoms): 247 s on 16 vCPUs (AMD EPYC).", "PBE0-D3(BJ) relaxations and vibrations, in the DFT code (13 atoms): 278 s on 4 vCPUs (AMD EPYC).", "single points in four functionals, with PBE0's charges and bond orders, in the DFT code (13 atoms): 525 s on 4 vCPUs (AMD EPYC).", "CCSD(T) in a triple-zeta basis, and MP2 in a quadruple-zeta one, in the DFT code (26 atoms): 61 s on one H200.", "CCSD(T) in a triple-zeta basis, and MP2 in a quadruple-zeta one, in the DFT code (13 atoms): 106 s on 16 vCPUs (AMD EPYC)."]}